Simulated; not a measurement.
{"formula": "Cu2MgSiS4", "space_group": "Pmn2_1", "property": "relaxed structure and ground state", "method": {"name": "r²SCANh", "program": "dft", "in_general": "The crystal is relaxed with density functional theory in a plane-wave PAW code, using r²SCANh, a hybrid of r²SCAN with a tenth of exact exchange, with spin. DFT starts from a learned potential's guess (PET-MAD or PET-OMat) where that lies near the starting structure, and from the starting structure too where the guess goes far. A few collinear magnetic orders are tried wherever a moment survives, and the relaxation keeps the starting symmetry unless such an order lowers it. All this is at 0 K, for perfectly ordered crystals, without zero-point energy, spin–orbit coupling, a Hubbard U or long-range dispersion forces. Here r²SCAN relaxes each crystal first and searches its magnetic orders. r²SCANh then relaxes it again on a coarser k-mesh, and its energy is corrected to the usual mesh by the change that r²SCAN shows between the two. That leaves an error of about 2 meV per atom in an insulator, and up to 20 in a metal. Where both functionals give a crystal no moments and a gap of over 0.15 eV, and r²SCAN shows that the coarser mesh displaces its structure, that is corrected in the same way."}, "structure": {"cell": {"a": 7.545, "b": 6.414, "c": 6.171}, "sites": [["Cu", "4b", 0.2478, 0.1769, 0], ["Mg", "2a", 0, 0.3443, 0.4894], ["Si", "2a", 0, 0.6779, 0.9922], ["S", "2a", 0, 0.3605, 0.8882], ["S", "2a", 0, 0.6941, 0.338], ["S", "4b", 0.228, 0.8368, 0.8704]], "relaxed_in": "r²SCANh", "starting_structure": "a measured one from the Crystallography Open Database", "before_relaxation": {"space_group": "Pmn2_1", "cell": {"a": 7.563, "b": 6.448, "c": 6.179}, "sites": [["Cu", "4b", 0.2474, 0.1775, 0], ["Mg", "2a", 0, 0.3456, 0.4927], ["Si", "2a", 0, 0.6773, 0.9934], ["S", "2a", 0, 0.3632, 0.8857], ["S", "2a", 0, 0.6917, 0.3361], ["S", "4b", 0.2286, 0.8357, 0.8725]]}}, "values": {"volume_Å3_per_atom": 18.66, "density_g_per_cm3": 3.42, "formation_energy_eV_per_atom": -0.892, "band_gap_eV": 2.97, "least_direct_gap_eV": 2.97, "magnetic_order": "none"}, "measured": ["Measured at an unlisted temperature: a = 7.563 Å, b = 6.448 Å and c = 6.179 Å (Liu et al., Journal of Solid State Chemistry, 2013; COD 1562593). The relaxed volume is 0.9% smaller. In the measured cell, the relaxed fractional coordinates put every atom within 0.03 Å of its measured place."], "notes_on_the_results": {"notes": ["Relaxed Cu₂MgSiS₄: space group Pmn2_1, 16 atoms in the primitive cell, 18.66 Å³ per atom, 3.42 g/cm³", "Neighbours: Cu has 4 S at 2.29 to 2.33 Å [CuS₄ tetrahedron, angles 104 to 112°]. Mg has 4 S (1 at 2.43, 1 at 2.46 and 2 at 2.47 Å) [MgS₄ tetrahedron]. Si has 4 S (1 at 2.13 and 3 at 2.14 Å) [SiS₄ tetrahedron]. S1 has 1 Si at 2.13 Å, 2 Cu at 2.31 Å and 1 Mg at 2.46 Å. S2 has 1 Si at 2.14 Å, 2 Cu at 2.30 Å and 1 Mg at 2.43 Å. S3 has 1 Si at 2.14 Å, 2 Cu at 2.29 and 2.33 Å and 1 Mg at 2.47 Å. The shortest Cu–Mg distance is 3.61 Å, Cu–Si 3.70 Å, Cu–Cu 3.74 Å and Mg–Si 3.74 Å.", "Formation energy: −0.892 eV per atom, from fcc Cu (space group Fm-3m), hcp Mg (space group P6_3/mmc), Si (space group Fd-3m) and orthorhombic S₈ (space group Fddd).", "Magnetism: no moments.", "r²SCAN had relaxed the crystal to 18.63 Å³ per atom.", "Band gap (r²SCANh): 2.97 eV, direct, at Γ. On this structure r²SCAN's gap is 2.24 eV, and direct."]}, "run_times": {"this_calculation": ["r²SCAN single point, 4 runs (16 atoms): from 10 s (3×3×3 k-mesh) to 36 s (150 k-points) on 4 vCPUs, summing to 92 s.", "r²SCAN relaxation (16 atoms, 36 k-points, 5 steps): 18 s on 4 vCPUs (Intel Xeon 6975P-C).", "r²SCANh relaxation (16 atoms, 3×3×3 k-mesh, 4 steps): 40 s on 16 vCPUs (Intel Xeon).", "r²SCAN single point with band energies (16 atoms, 36 k-points, bands at 72 k-points): 7 s on 16 vCPUs (AMD EPYC 9R45).", "r²SCAN single point with band energies (16 atoms, 36 k-points, bands at 4 k-points): 10 s on 4 vCPUs (Intel Xeon 6975P-C).", "r²SCANh single point with band energies (16 atoms, 36 k-points, bands at 3 k-points): 33 s on 16 vCPUs (AMD EPYC).", "Together these used 29 vCPU-minutes."]}}